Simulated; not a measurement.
{"formula": "BaAgP3O9", "space_group": "P2_12_12_1", "property": "point defect", "of": {"defect": "La on Ba's site"}, "method": {"name": "DD-RSH-CAM supercell at one k-point, with the atoms held where r²SCAN left them after a search in PBEsol, and corrected for its size", "program": "VASP 6.6.1, with our DFT code for the band gap and the permittivities, and pydefect 0.10.1 for the correction", "known_error": "Seventeen donors' levels were 0.19 eV from measured ones on average, but the six deeper than 0.1 eV were 0.4 off and the worst 1.7."}, "notes": ["Charges from +1 to −1 were calculated, in a supercell of 112 atoms whose images lie 11.8 Å apart. There, at one mean-value k-point, away from Γ, VASP relaxed eleven defect structures with PBEsol, and then, with r²SCAN, the best at each charge that the defect held. A relaxation stops, often at its first step in the second functional, once it is predicted to gain under 4 meV more in the first or 8 meV in the second, and that gain is counted. One that runs out of steps may have up to 50 meV left. The size correction (after Kumagai and Oba) uses a static permittivity of 6.3 to 7.2 by axis.", "VASP then ran DD-RSH-CAM on four of the defect's structures and on the perfect cell, with the atoms held. Those are the states that were stable in r²SCAN or might become so, with any other spin that lay lowest in PBEsol but that neither of the two could hold, and the hybrid hasn't tested any other charge. The valence-band top is the perfect cell's highest level, moved by r²SCAN's step from its k-point to the true top, and the gap of 8.0 eV is DD-RSH-CAM's by our DFT code. DD-RSH-CAM's share of exact exchange falls from 100% at short range to 37% at long range, which is the inverse of the crystal's electronic permittivity, and is half way between at 0.3 Å.", "This La has its usual valence at a charge of +1, so at −1 the last electrons may be trapped on the host's atoms beside it. Only the nearest neighbours are listed, so longer bonds may be left out.", "In our tests on nine oxides of Zn, Cd or main-group metals, DD-RSH-CAM's gap was always wider than the measured one, by 0.7 eV on average. So this gap may be too wide, and levels may lie nearer one edge or both than is given.", "The remaining notes are on the crystal's structure and ground state.", "r²SCAN puts Cu's and Ag's filled d levels too high, so such a compound's gap is typically 0.8 to 1.5 eV too narrow, and can close."], "caution": "Some of these results are doubtful; see the notes after them.", "structure": {"cell": {"a": 5.91, "b": 11.113, "c": 12.358}, "sites": [["Ag", "4a", 0.1029, 0.0166, 0.3665], ["Ba", "4a", 0.0958, 0.3904, 0.4187], ["P", "4a", 0.0896, 0.2956, 0.6854], ["P", "4a", 0.1055, 0.6537, 0.6432], ["P", "4a", 0.1113, 0.9138, 0.6317], ["O", "4a", -0.0075, 0.0627, 0.9308], ["O", "4a", 0.0139, 1.001, 0.5526], ["O", "4a", 0.0837, 0.1797, 0.763], ["O", "4a", 0.0766, 0.4021, 0.7732], ["O", "4a", 0.1062, 0.7815, 0.5806], ["O", "4a", 0.1154, 0.7979, 0.886], ["O", "4a", 0.1633, 0.0587, 0.1796], ["O", "4a", 0.1733, 0.3673, 0.1978], ["O", "4a", 0.1886, 0.6994, 0.1287]], "relaxed_in": "r²SCAN", "starting_structure": "a measured one from the Crystallography Open Database"}, "values": {"host_band_gap_eV": 8.04, "stable_charges": null, "transition_levels": [{"charges": "+1/-1", "above_valence_band_eV": null, "below_conduction_band_eV": null}]}, "ground_state": {"method": "r²SCAN", "program": "our DFT code", "energy_above_hull_meV_per_atom": 0, "magnetic_order": "none"}, "notes_on_the_results": {"notes": ["The study in r²SCAN has these doubts. At a charge of 0 the electron settles on La, whose empty 4f levels r²SCAN puts too low, so that charge's energy and levels aren't settled. Whether a charge more negative than 0 is stable isn't known, since that turns on an energy that this method can't give. The hybrid ran only on its structures, so a level beside a charge of 0 isn't settled here either.", "As the Fermi level rises through the gap, the defect's charge seems to go from +1 to −1. (+1/−1) isn't settled, and came out 5.92 eV above the valence-band top and 2.12 eV below the conduction-band bottom. It takes more than one electron at once (negative U), and there the charge 0 lies 1.73 eV higher.", "Counting from the valence-band top, the study from r²SCAN's energies, in HSE06's gap of 5.1 eV, has (+1/0) at 3.20 eV; (0/−1) unsettled at 3.86 eV. That puts (+1/0) 1.92 eV below HSE06's conduction-band bottom. That study's energy at a charge of 0 isn't plain r²SCAN's, whose self-interaction tends to spread a carrier. The trapped electron's energy is taken from its orbital, as calculated in the same structure without that carrier. Not all of that study's levels are settled.", "At a charge of +1, it has 8 O at 2.49 to 2.86 Å, where Ba had 8 O at 2.71 to 3.06 Å. At a charge of −1, it has 8 O at 2.29 to 2.94 Å, where Ba had 8 O at 2.71 to 3.06 Å, and 4 O atoms have moved 1.0 to 1.2 Å off their sites.", "At a charge of −1, DD-RSH-CAM leaves a force of 2.0 eV/Å, net of any in the perfect cell, on an atom, so that state might gain up to some tenths of an eV by relaxing. With self-interaction taken out, the study in r²SCAN traps an electron 1.92 eV from the conduction-band bottom, at a charge of 0. Methods can differ by half an eV or more on such a carrier, even on one structure.", "Where La has a partly filled d or f shell, its levels are less sure, since its structures and spins come from semilocal functionals, and a hybrid too can misplace such a shell. At a charge of −1 the extra electrons spread widely from each of the search's usual starting structures that settled in PBEsol, whose conduction band lies too low. So four distorted starting structures were relaxed again at a k-point where that band lies 0.61 eV higher. The lowest structure that kept those electrons localised was relaxed in r²SCAN at the usual k-point, and kept them there too."]}, "run_times": {"this_property": ["Our DFT code, r²SCAN DFPT permittivity and Born charges with their ground state (56 atoms, 12 k-points, further k-points of its own for the field's response): 79 s on 16 vCPUs (AMD EPYC).", "Our DFT code, RPA@r²SCAN dielectric matrix at one q-point with its ground state (56 atoms, 2 k-points, 3,386 empty bands, 100 eV screening cutoff): 6.4 min on 16 vCPUs (AMD EPYC).", "Our DFT code, DD-RSH-CAM single point (56 atoms, 8 k-points): 4.7 min on 32 vCPUs (AMD EPYC).", "Our DFT code, DD-RSH-CAM's screened stand-in single point with band energies (56 atoms, 8 k-points, bands at 1 k-point): 5.7 min on 32 vCPUs (AMD EPYC).", "Our DFT code, r²SCAN single point (56 atoms, 12 k-points): 60 s on 4 vCPUs (AMD EPYC).", "Our DFT code, HSE06 single point with band energies (56 atoms, 8 k-points, bands at 1 k-point): 4.8 min on 32 vCPUs (AMD EPYC).", "Our DFT code, r²SCAN single point with band energies (56 atoms, 45 k-points, bands at 4 k-points): 41 s on 16 vCPUs (AMD EPYC).", "Our DFT code, r²SCAN DFPT Γ-point phonons, permittivity and Born charges with their ground state (56 atoms, 12 k-points, further k-points of its own for the field's response): 6.8 min on 16 vCPUs (AMD EPYC).", "pydefect, finite-size charge corrections, 19 runs: 2 to 6 s each on 4 vCPUs, summing to 53 s.", "Its runs, timed or not, include those on the perfect crystal, and the semilocal search for the defect's structures."]}}